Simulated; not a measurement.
{"formula": "SmMn4Al8", "space_group": "I4/mmm", "property": "orbital make-up of the electronic states", "method": {"name": "r²SCAN, with Löwdin's projections of the states", "program": "our DFT code", "known_error": "In our tests on 61 crystals, our DFT code and VASP agreed within 0.05 eV on a centre and 1 point on a share nine times in ten, but another choice of orbitals often changes a share by 10 to 60% of itself, and typically moves a centre by 0.1 eV, or by 0.3 for an early metal's d and 0.7 for a metal's p."}, "notes": ["Our DFT code projects the states on free atoms' orbitals, made orthogonal by Löwdin's method, and our own script averages over energy, so counts and shares are approximate.", "A shell's centre is the mean energy of the middle 80% of its filled states, over all its element's atoms, and its marks are the means around their 10% and 90% points. Its count includes its share of the bonds, so a formally empty shell has one too.", "Energies are from the Fermi level, and states are counted down to −12 eV, or −17 for Sm 5d and Al 3p. A shell may have gaps between its marks, so its centre is a mean and needn't be a level. Weight in a distant band can pull a mark far out, and the centre too.", "Densities of states are of both spins, and are converged to about 5%, except beside narrow peaks and in dips. Those at the Fermi level are averaged over about 0.1 eV, so beside a steep edge they take in its tail.", "The rest of the states lies in shells that aren't named, such as most elements' outer s, or in no orbital, as between the atoms. Most metals' empty p shells aren't projected on, so their neighbours' counts and shares take in part of that weight.", "The d shell of Sm is wide enough to take in part of the neighbours' states, so its weight in the filled states and at the Fermi level can be too high.", "The remaining notes are on the crystal's structure and ground state.", "Sm is calculated as trivalent, with its 4f electrons held in the core, so their moment and levels are left out. Its PAW file is pslibrary's, regenerated with an added f projector that was set by agreement with VASP.", "A non-collinear magnetic order, of which none was calculated, may be lower.", "r²SCAN can give a metal moments that are too large, or that the real one lacks, and can choose the wrong order."], "caution": "The crystal's structure or ground state is in some doubt; see the notes after the results.", "structure": {"cell": {"a": 8.939, "c": 5.104}, "sites": [["Sm", "2a", 0, 0, 0], ["Mn", "8f", 0.25, 0.25, 0.25], ["Al", "8i", 0.3434, 0, 0], ["Al", "8j", 0.2774, 0.5, 0]], "relaxed_in": "r²SCAN", "starting_structure": "a calculated one from the Materials Project"}, "values": {"filled_shells": {"Sm 5d": {"electrons_per_atom": 2.5, "centre_eV": -2.5, "lower_mark_eV": -6.0, "upper_mark_eV": -0.6}, "Mn 3d": {"electrons_per_atom": 5.8, "centre_eV": -2.42, "lower_mark_eV": -4.1, "upper_mark_eV": -0.6}, "Al 3p": {"electrons_per_atom": 2.3, "centre_eV": -3.59, "lower_mark_eV": -7.6, "upper_mark_eV": -0.9}}, "states_at_the_fermi_level_per_eV_per_atom": 0.31, "mean_states_per_eV_per_atom_in_ranges_from_the_fermi_level": {"−1.5 to 0 eV": 0.6, "−0.3 to 0 eV": 0.47, "0 to 0.3 eV": 0.33, "0 to 1.5 eV": 0.56}, "shares_at_the_fermi_level_percent": {"Mn 3d": 52, "Al 3p": 26, "Sm 5d": 7, "the rest": 15}, "states_at_the_fermi_level_per_eV_per_atom_of_its_element": {"Sm 5d": 0.3, "Mn 3d": 0.53, "Al 3p": 0.13}}, "ground_state": {"method": "r²SCAN", "program": "our DFT code", "energy_above_hull_meV_per_atom": 0, "magnetic_order_without_4f_moments": "antiferromagnetic"}, "notes_on_the_results": {"notes": ["Within 1.5 eV of the Fermi level the density of states, per eV and atom and averaged over about 0.1 eV, is highest (0.75) at +1.15 eV. Within 1.5 eV of the Fermi level it is lowest (0.29) at +0.10 eV.", "The remaining notes are on the crystal's structure and ground state.", "Against the structure on which the magnetic orders were first compared, the lowest one's relaxation strains the crystal by up to 2.1%."]}, "run_times": {"this_property": ["Our DFT code, r²SCAN single point with density of states (26 atoms, 112 k-points, 832-point k-mesh for the density of states, spin-polarised): 61 s on 16 vCPUs (AMD EPYC)."]}}